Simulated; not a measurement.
{"formula": "Sr4CoHfO8", "space_group": "Cmmm", "property": "magnetic ground state among collinear orders", "method": {"name": "r²SCAN+U (U = 2.3 eV on Co)", "program": "dft", "known_error": "On oxides and halides with a U in our tests, it told rightly whether a magnet has a net moment or is an antiferromagnet in 158 of 184, missed measured ordered moments by 0.3 μB on average, and gave an order to 10 of 11 that really have none. Its competing phases and elements may have used one too. Put on one zero, their energies agreed within 0.13 meV per atom in nine of ten, but about one magnetic run in fifty ended in another state."}, "notes": ["The moments are spins alone, and a site's is that within a sphere whose radius is about 0.4 of its atom's shortest bond.", "The values with spin–orbit coupling rest on a further run, with no atom moved and the spins started along c. All the others leave it out.", "In our tests on oxides, the gap in r²SCAN with a U missed measured ones by 0.5 eV on average, and was about as often too wide as too narrow."], "caution": "Some of these results are doubtful; see the notes after them.", "values": {"magnetic_order": "antiferromagnetic", "kind_of_order_is_decided_in_this_method": true, "net_moment_μB_per_formula_unit": 0.0, "site_moments_μB": {"Co": [1.0, -1.0]}, "with_spin_orbit": {"sizes_of_spin_moments_μB": {"Co": 1.0}}, "without_it_on_the_same_k_points": {"sizes_of_spin_moments_μB": {"Co": 1.0}}, "list_of_orders": [{"order": "the ground state's order (spins opposed in half of the Co–Co pairs at 5.51 Å and half at 6.90 Å)", "energy_meV_per_magnetic_atom": -1.3}, {"order": "spins opposed in half of the Co–Co pairs at 5.51 Å and all at 6.90 Å", "energy_meV_per_magnetic_atom": -1.2}, {"order": "spins opposed in half of the Co–Co pairs at 5.51 Å and none at 6.90 Å", "energy_meV_per_magnetic_atom": -1.0}, {"order": "spins opposed in none of the Co–Co pairs at 5.51 Å and all at 6.90 Å", "energy_meV_per_magnetic_atom": -0.2}, {"order": "parallel spins", "energy_meV_per_magnetic_atom": 0}, {"order": "spins opposed in all of the Co–Co pairs at 5.51 Å and half at 6.90 Å", "energy_meV_per_magnetic_atom": 0.2}]}, "structure": {"cell": {"a": 5.511, "b": 12.656, "c": 5.507}, "sites": [["Sr", "4i", 0, 0.3529, 0], ["Sr", "4j", 0, 0.1439, 0.5], ["Co", "2a", 0, 0, 0], ["Hf", "2c", 0.5, 0, 0.5], ["O", "4i", 0, 0.1541, 0], ["O", "4j", 0, 0.3354, 0.5], ["O", "8o", 0.2398, 0, 0.2382]], "relaxed_in": "r²SCAN+U (U = 2.3 eV on Co)", "starting_structure": "a guess, made by putting other elements into another crystal's structure, and relaxing or resizing it with learned potentials"}, "ground_state": {"method": "r²SCAN+U", "program": "dft", "energy_above_hull_meV_per_atom": 5}, "notes_on_the_results": {"notes": ["By their coarse meshes of k-points, the list's energies can be several meV off.", "Spins are opposed in half of the Co–Co pairs at 5.51 Å and in half at 6.90 Å. The spins form alternating (110) layers, 5.1 Å apart.", "This is the lowest state found from 11 collinear starts. The list's distances and energies, per Co, are from rougher runs with fewer k-points, on the structure relaxed from parallel spins. With the full k-points, and relaxed only where that promised a gain, this state lies 1.2 meV per Co below parallel spins. Relaxing this order promised next to no gain, so its structure is the one to which the parallel start relaxed. The list leaves out the state without moments, which lies at +640.", "The electrons with a U may settle in several states, and this is the lowest that a search found in this cell. The orbitals with a U have less symmetry than the starting structure, and the atoms were free to follow. A run that starts from free atoms' orbitals, with high parallel spins, ends instead in a metal with moments of 3.2 μB. That lies 86 meV per atom above the lowest state that a search of the orbitals finds, with both on a starting guess that a learned potential had relaxed and DFT hadn't."]}}